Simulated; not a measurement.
{"property": "binding energies and charge levels of a defect pair", "host": "silicon", "formula": "Si", "space_group": "Fd-3m", "defect": "Sb on a site of Si next to an interstitial H", "symbol": "Sb_Si–H_i", "method": "The defects' values and the gaps are calculated by DFT, and not measured. The main ones are the hybrid HSE06's, with r²SCAN's beside them where those were obtained. The program is the DFT code, a plane-wave PAW code, at 420 eV, with one mean-value k-point in each supercell. In every functional the cell is held at r²SCAN's lattice, and the host's sites and the distances between them are r²SCAN's. At each charge r²SCAN relaxed many starts in the small cell (sites, bonds made or broken, spins and random moves), and the best of those in the main cell. HSE06 then relaxed the best few at the charges that might be stable, with further starts where a carrier might settle on one atom. In the main cell the lowest states' energies add r²SCAN's change from that k-point to a 2×2×2 mesh. Charged cells have Kumagai and Oba's correction (Phys. Rev. B 89, 195205), by our own code, with the static permittivity. Band edges are the perfect crystal's in the same functional, a hybrid's from a coarse mesh plus r²SCAN's change to a fine one, and they aren't shifted to the measured gap. As a check of the size, r²SCAN's lowest structures were relaxed again in the large cell. There is no spin–orbit coupling, dispersion term or vibrational energy. Each run's spin is collinear and fixed. Open shells with no net spin were tried only on dangling bonds in a covalent crystal, or where some moments had turned over by themselves. Holes on separate anions were mostly tried only with parallel spins, so their net spin is undecided.", "known_error": "Against 60 measured levels of pairs, most of them in Si and none a deep one in an oxide, this method's HSE06 missed by 0.09 eV on average and by at most 0.42, so close levels or spins may be in the wrong order, and 14 of the 60 came out metastable or at or beyond a band's edge. Against 18 measured binding energies HSE06 missed by 0.21 eV on average and by at most 0.74, nearly always binding too strongly. Other functionals' values weren't checked against measurements. Levels in wide-gap oxides and nitrides are probably less sure, since they move with the share of exact exchange. The large cell moved about 95% of r²SCAN's levels and bindings by 0.09 eV or less, though it tends to move a layered host's further. Searching 61 defects again, with three times the random moves, found a lower state in HSE06 for 5 of them, by 0.2 to 0.5 eV, and at 7 of 183 stable charges.", "definitions": "The two parts are nearest neighbours of their kinds of site, and an interstitial lies beside its partner or on an atom beside it. A binding energy is the separate parts' energy less the pair's, so it's positive where they attract. At a fixed charge the parts share it in the cheapest way that their counted states allow, which may leave a hole (h⁺) or an electron (e⁻) to the crystal. At a given Fermi level each has its own stable charge, and electrons come and go at that level. A neutral defect is the lowest of its neutral state and its charged ones with their carriers given to the crystal, at the band's edge or self-trapped. Each charge has the lowest sites, shape and spin that were found for it, so a level may join states on unlike sites. Levels are thermodynamic. Stable charges, structures and unlabelled values are HSE06's. A level at or just beyond an edge is of a localised state, and may lie inside the real gap, above all where HSE06's is too narrow. Another functional's values are for the same charges, from its own valence band, and may lie outside its own gap. They're left out where no such state was obtained in it, or its lowest isn't counted. A state isn't counted if a carrier has over 30% of its weight spread on the far half of the atoms, so shallow, hydrogen-like levels are missing, and such a donor or acceptor shows as charged across the gap. Nor is one in which the host breaks down at an extreme charge, by joining its anions with more holes than the parts bring or by further atoms leaving their sites, though most that have a milder charge's shape do count, as do most pairs with v_O at +2. Such states weren't searched in full. A state's energy is its cell's less the perfect cell's, with its electrons exchanged at the valence band's top and no reservoir for its atoms. Its nearest atoms are in Å from its middle. An atom's moment is the spin in its share of the cell, which can be a neighbour's dangling bond's. A small v is a vacancy.", "notes_with_values_in_HSE06_unless_they_name_another_method": [], "band_gap_eV": {"HSE06": 1.14, "r2SCAN": 0.77}, "binding_energies": {"at_fixed_charge": [{"reaction": "Sb_Si(+1) + H_i(+1) → Sb_Si–H_i(+2)", "binding_eV": {"HSE06": -0.44, "r2SCAN": -0.43, "r2SCAN_in_the_large_cell": -0.42}}, {"reaction": "Sb_Si(+1) + H_i(-1) → Sb_Si–H_i(0)", "binding_eV": {"HSE06": 1.04, "r2SCAN": 0.99, "r2SCAN_in_the_large_cell": 0.99}}], "by_fermi_level_in_HSE06": [{"fermi_level": "the valence band's top", "reaction": "Sb_Si(+1) + H_i(+1) → Sb_Si–H_i(+2)", "binding_eV": {"HSE06": -0.44}}, {"fermi_level": "mid-gap", "reaction": "Sb_Si(+1) + H_i(+1) + 2 e⁻ → Sb_Si–H_i(0)", "binding_eV": {"HSE06": 0.59}}, {"fermi_level": "the conduction band's bottom", "reaction": "Sb_Si(+1) + H_i(-1) → Sb_Si–H_i(0)", "binding_eV": {"HSE06": 1.04}}], "between_neutral_defects_in_HSE06": {"binding_eV": {"HSE06": 1.54}, "with_their_carriers_in_the_crystal": ["Sb_Si(+1)"]}}, "stable_charges_in_HSE06": [2, 0], "charge_transition_levels": [{"transition": "(+2/0)", "above_valence_band_eV": {"HSE06": 0.06, "r2SCAN": -0.15, "r2SCAN_in_the_large_cell": -0.15}, "below_conduction_band_in_HSE06_eV": 1.09}], "levels_of_metastable_charges_between": [{"transition": "(+2/+1)", "above_valence_band_eV": {"HSE06": 0.64}, "below_conduction_band_in_HSE06_eV": 0.5}], "parts_alone": {"Sb_Si": {"stable_charges_in_HSE06": [1], "charge_transition_levels": []}, "H_i": {"stable_charges_in_HSE06": [1, -1], "charge_transition_levels": [{"transition": "(+1/-1)", "above_valence_band_eV": {"HSE06": 0.8, "r2SCAN": 0.56, "r2SCAN_in_the_large_cell": 0.56}, "below_conduction_band_in_HSE06_eV": 0.35}], "levels_of_metastable_charges_between": [{"transition": "(+1/0)", "above_valence_band_eV": {"HSE06": 0.95, "r2SCAN": 0.62, "r2SCAN_in_the_large_cell": 0.59}, "below_conduction_band_in_HSE06_eV": 0.2}, {"transition": "(0/-1)", "above_valence_band_eV": {"HSE06": 0.64, "r2SCAN": 0.5, "r2SCAN_in_the_large_cell": 0.52}, "below_conduction_band_in_HSE06_eV": 0.5}]}}, "states": [{"method": "HSE06, with r²SCAN's change to the finer mesh in its energy", "charge": 2, "stable_for_fermi_levels_eV": [0.0, 0.06], "net_spin_μB": 0, "structure": "One H lies between the sites, with 2 Si at 1.57 to 1.60 Å. One Sb lies on a 4-fold site of Si, with 4 Si at 2.54 to 2.56 Å and 1 H at 2.99 Å. Those two atoms are 2.99 Å apart. Of the host's other atoms, these have drawn apart: Si–Si from 2.36 to 3.15 Å.", "energy_eV": {"HSE06": -5866.972}, "of_which_Kumagai_Oba_correction_eV": 0.523, "nearest_atoms": ["H -1.03 1.04 0.30", "Sb 1.03 -1.04 -0.30", "Si -0.28 0.26 1.44", "Si -2.01 2.00 -0.53", "Si 2.48 -2.49 1.21", "Si -0.52 -2.45 -1.76", "Si 2.45 0.52 -1.76", "Si -0.37 3.19 -1.71", "Si -3.19 0.37 -1.71", "Si -3.18 3.17 1.11", "Si 1.04 1.82 2.54", "Si -1.84 -1.06 2.54"], "next_state_found": {"method": "HSE06", "higher_by_eV": {"HSE06": 0.58}, "net_spin_μB": 0, "structure": "One H lies between the sites, with 1 Si at 1.61 Å and 1 Sb at 1.81 Å. One Sb lies 0.43 Å from a 4-fold site of Si, with 1 H at 1.81 Å and 4 Si at 2.54 to 3.26 Å. Those two atoms are 1.81 Å apart."}}, {"method": "HSE06, with r²SCAN's change to the finer mesh in its energy", "charge": 1, "stable_for_fermi_levels_eV": null, "net_spin_μB": 1, "structure": "One Sb lies on a 4-fold site of Si, with 4 Si at 2.55 to 2.56 Å and 1 H at 2.69 Å. One H lies between the sites, with 1 Si at 1.64 Å. Those two atoms are 2.69 Å apart. Its largest moments, in μB, are 0.25 on H.", "energy_eV": {"HSE06": -5866.331}, "of_which_Kumagai_Oba_correction_eV": 0.154}, {"method": "HSE06, with r²SCAN's change to the finer mesh in its energy", "charge": 0, "stable_for_fermi_levels_eV": [0.06, 1.14], "net_spin_μB": 0, "structure": "One H lies between the sites, with 1 Si at 1.56 Å. One Sb lies on a 4-fold site of Si, with 4 Si at 2.56 to 2.89 Å. Those two atoms are 4.45 Å apart.", "energy_eV": {"HSE06": -5866.86}, "of_which_Kumagai_Oba_correction_eV": 0, "nearest_atoms": ["H -1.28 -1.28 1.28", "Sb 1.28 1.28 -1.28", "Si -0.38 -0.38 0.38", "Si 0.06 -2.72 2.72", "Si -2.72 -2.71 -0.06", "Si -2.72 0.06 2.72", "Si 2.84 2.84 0.01", "Si -0.02 2.84 -2.84", "Si 2.84 -0.01 -2.84", "Si 1.46 -1.38 1.38", "Si -1.38 -1.38 -1.46", "Si -1.38 1.46 1.38", "Si -1.32 -4.04 1.32", "Si -1.32 -1.32 4.04", "Si -4.04 -1.32 1.32"]}], "search": {"charges_tried": [-2, -1, 0, 1, 2, 3, 4], "r2SCAN_relaxations_in_the_small_cell": 355, "r2SCAN_relaxations_in_the_main_cell": 25, "HSE06_relaxations": 7}, "host_crystal": {"lattice": "relaxed in r²SCAN", "primitive_cell_Å": ["0.0000 2.7221 -2.7221", "-2.7221 -2.7221 0.0000", "0.0000 2.7221 2.7221"], "atoms_Å": ["Si -2.0415 0.6805 -2.0416", "Si -0.6805 2.0416 2.0416"], "static_permittivity_in_r2SCAN_xx_yy_zz": [11.7, 11.7, 11.7], "supercells": {"small": {"atoms": 64, "nearest_image_Å": 10.9}, "main": {"atoms": 216, "nearest_image_Å": 16.3, "matrix": [[-3, -6, -3], [-3, 0, 3], [-3, 0, -3]], "k_point": [0.23, -0.23, -0.25]}, "large": {"atoms": 512, "nearest_image_Å": 21.8}}}, "run_times": ["search of many r²SCAN relaxations, four at a time, in the small cell, 11 runs (64 to 65 atoms): 256 to 931 s each on 16 vCPUs (AMD EPYC).", "r²SCAN relaxation, in the main cell, 26 runs: 70 to 602 s each on 8 vCPUs (AMD EPYC).", "HSE06 band edges, in the primitive cell (2 atoms): 7 s on 32 vCPUs (AMD EPYC).", "r²SCAN band edges, in the primitive cell, 2 runs (2 atoms): 6 to 14 s each on 32 vCPUs (AMD EPYC).", "HSE06 relaxation, in the main cell, 8 runs: 7 to 19 s each on one H100.", "r²SCAN single point, in the main cell on 2×2×2 k-points, 12 runs: 87 to 296 s each on 16 vCPUs (AMD EPYC).", "r²SCAN single point, in the main cell, 5 runs: 55 to 353 s each on 8 vCPUs (AMD EPYC, Intel Xeon).", "r²SCAN relaxation, in the large cell: 113 s on 32 vCPUs (AMD EPYC).", "r²SCAN relaxation, in the large cell, 2 runs: 8 to 10 s each on one H100."]}